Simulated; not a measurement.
{"formula": "Li2SrNiH8", "space_group": "P-3m1", "property": "orbital make-up of the electronic states", "method": {"name": "r²SCAN, with Löwdin's projections of the states", "program": "our DFT code", "known_error": "In our tests on 61 crystals, our DFT code and VASP agreed within 0.05 eV on a centre and 1 point on a share nine times in ten, but another choice of orbitals often changes a share by 10 to 60% of itself, and typically moves a centre by 0.1 eV, or by 0.3 for an early metal's d and 0.7 for a metal's p."}, "notes": ["Our DFT code projects the states on free atoms' orbitals, made orthogonal by Löwdin's method, and our own script averages over energy, so counts and shares are approximate.", "A shell's centre is the mean energy of the middle 80% of its filled states, over all its element's atoms, and its marks are the means around their 10% and 90% points. Its count includes its share of the bonds, so a formally empty shell has one too.", "Energies are from the valence-band top, and states are counted down to −12 eV. A shell may have gaps between its marks, so its centre is a mean and needn't be a level. Weight in a distant band can pull a mark far out, and the centre too.", "The shares of the highest filled and the lowest empty state are means over any states that are degenerate with them. Those within 0.3 eV can differ, since a flatter band nearby can outweigh that state.", "The rest of the states lies in shells that aren't named, such as most elements' outer s, or in no orbital, as between the atoms. Most metals' empty p shells aren't projected on, so their neighbours' counts and shares take in part of that weight.", "The empty d shell of Sr is projected on for the shares, and not for the counts.", "The d shell of Sr is wide enough to take in part of the neighbours' states, so its weight in the filled states can be too high."], "structure": {"cell": {"a": 4.39, "c": 6.684}, "sites": [["Li", "2d", "1/3", "2/3", 0.3743], ["Sr", "1a", 0, 0, 0], ["Ni", "1b", 0, 0, 0.5], ["H", "2d", "1/3", "2/3", 0.0982], ["H", "6i", 0.1579, 0.8421, 0.6299]], "relaxed_in": "r²SCAN", "starting_structure": "a calculated one from the Alexandria database"}, "values": {"filled_shells": {"Ni 3d": {"electrons_per_atom": 8.7, "centre_eV": -3.68, "lower_mark_eV": -5.6, "upper_mark_eV": -3.0}, "H 1s": {"electrons_per_atom": 1.4, "centre_eV": -3.58, "lower_mark_eV": -6.9, "upper_mark_eV": -1.5}}, "shares_within_0.3_eV_of_the_valence_band_top_percent": {"H 1s": 90, "Sr 4d": 5, "the rest": 5}, "shares_within_0.3_eV_of_the_conduction_band_bottom_percent": {"H 1s": 36, "Ni 3d": 31, "Sr 4d": 29, "the rest": 4}, "shares_of_the_highest_filled_state_percent": {"H 1s": 95, "the rest": 5}, "shares_of_the_lowest_empty_state_percent": {"Ni 3d": 33, "H 1s": 32, "Sr 4d": 31, "the rest": 4}}, "ground_state": {"method": "r²SCAN", "program": "our DFT code", "energy_above_hull_meV_per_atom": 14, "magnetic_order": "none"}, "notes_on_the_results": {"notes": ["The remaining notes are on the crystal's structure and ground state.", "At its size, the gap in r²SCAN is typically 20 to 40% too narrow, by our tests, and can be under half the real one."]}, "run_times": {"this_property": ["Our DFT code, r²SCAN single point with density of states, 2 runs (12 atoms, 320 k-points, 2,025-point k-mesh for the density of states): 10 to 12 s each on 16 vCPUs (Intel Xeon).", "Of these, the runs added for the analysis of the shells (methods run: r²SCAN) used 2.7 vCPU-minutes.", "Of these, the runs added for the analysis of the band edges (methods run: r²SCAN) used 3.2 vCPU-minutes.", "A calculation may also rest on runs that weren't added for it."]}}